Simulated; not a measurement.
{"formula": "GaRh2O6", "space_group": "P4_2/mnm", "property": "relaxed structure and formation energy", "method": {"name": "r²SCAN", "program": "dft", "known_error": "On oxides and halides in our tests, it missed measured formation enthalpies by 0.07 eV per atom and volumes by 1% on average. Its competing phases and elements may have used any of our builds. Put on one zero, their energies agreed within 0.13 meV per atom in nine of ten, but about one magnetic run in fifty ended in another state."}, "notes": ["A learned potential took the relaxation's first steps, and DFT finished it. No distortion of lower symmetry was looked for, except any that an order of spins or orbitals brings, so the crystal may be unstable against one.", "The hull is built from a list of measured and predicted phases of these elements, in the same method. Most of those were relaxed by a learned potential and then loosely by DFT, which in a few left the potential's cell as it was.", "In our tests the cohesive energies of 22 transition metals missed by 0.4 eV per atom on average, and a compound carries its elements' errors in proportion.", "A label such as O1 counts that element's sites, in the structure's order.", "The formation energy is relative to α-Ga, fcc Rh and O₂ molecules.", "Our list of phases has no other structure of this formula, so none was compared.", "Without a U, r²SCAN can turn an insulating oxide or halide with moments into a metal.", "The calculation leaves out spin–orbit coupling, which is strong on Rh, and can change or remove the moments, and with them the order and any gap.", "r²SCAN can give a metal moments that are too large, or that the real one lacks, and can choose the wrong order."], "caution": "Some of these results are doubtful; see the notes after them.", "structure": {"cell": {"a": 4.483, "c": 9.175}, "sites": [["Ga", "2a", 0, 0, 0], ["Rh", "4e", 0, 0, 0.3322], ["O", "4f", 0.3071, 0.3071, 0], ["O", "8j", 0.3047, 0.3047, 0.3343]], "relaxed_in": "r²SCAN", "before_relaxation": {"source": "a calculated one from the Alexandria database", "space_group": "P4_2/mnm", "cell": {"a": 4.549, "c": 9.306}, "sites": [["Ga", "2a", 0, 0, 0], ["Rh", "4e", 0, 0, 0.3318], ["O", "4f", 0.3072, 0.3072, 0], ["O", "8j", 0.3055, 0.3055, 0.3344]]}}, "values": {"formation_energy_eV_per_atom": -1.165, "energy_above_hull_meV_per_atom": 54, "cohesive_energy_eV_per_atom": 4.58, "band_gap_eV": 0.0, "states_at_fermi_level_per_eV_per_atom": 0.23, "unenhanced_sommerfeld_coefficient_mJ_per_K2_per_mol_of_atoms": 0.53, "density_g_per_cm3": 6.69, "volume_Å3_per_atom": 10.24, "magnetic_order": "antiferromagnetic", "kind_of_order_is_decided_in_this_method": true, "net_moment_μB_per_formula_unit": 0.0, "dimensions_of_bonding": 3, "is_polar": false, "nearest_neighbours_Å": {"Rh–O": 1.93, "Ga–O": 1.95}, "neighbours": {"Ga": "6 O (2 at 1.95 and 4 at 1.96 Å) [GaO₆ octahedron, angles 78 to 102°]", "Rh": "6 O (2 at 1.93 and 4 at 1.97 Å) [RhO₆ octahedron, angles 77 to 103°]", "O1": "1 Ga at 1.95 Å and 2 Rh at 1.97 Å", "O2": "2 Rh at 1.93 and 1.97 Å and 1 Ga at 1.96 Å"}, "shortest_distances_of_other_pairs_Å": {"Ga–Rh": 3.05, "Rh–Rh": 3.08}, "lowest_mixture_of_other_formulas": [{"formula": "RhO2", "space_group": "P4_2/mnm", "share_of_atoms": 0.667, "formation_energy_eV_per_atom": -0.956, "structure_is_from": "the Materials Project"}, {"formula": "Ga2O3", "space_group": "C2/m", "share_of_atoms": 0.278, "formation_energy_eV_per_atom": -2.087, "structure_is_from": "the Materials Project"}, {"formula": "O2", "space_group": "C2/m", "share_of_atoms": 0.056, "formation_energy_eV_per_atom": -0.028, "structure_is_from": "the Materials Project"}], "energy_above_that_mixture_meV_per_atom": 54}, "notes_on_the_results": {"notes": ["The states at the Fermi level are averaged over about 0.1 eV. Its bands overlap so little that this average may be what gives it most of them, so they and the Sommerfeld coefficient are only rough.", "Through its 6 O, Ga shares edges with 2 Rh, and corners with 8 Rh. Through its 6 O, Rh shares edges with 1 Ga and 1 Rh, and corners with 4 Ga and 4 Rh (Rh–O–Rh 128°).", "It has no gap, as the valence and conduction bands overlap, by at least 0.13 eV."]}, "run_times": {"relaxation_and_ground_state": ["The learned potential PET-MAD, first guess at the structure, which DFT may not use (18 atoms): 14 s on 4 vCPUs (Intel Xeon).", "r²SCAN single point, 9 runs (18 atoms): from 7 s (100 k-points, light settings) to 47 s (100 k-points, spin-polarised, light settings) on 4 vCPUs (Intel Xeon), summing to 3.3 min.", "r²SCAN single point, 13 runs (spin-polarised): from 10 s (18 atoms, 486 k-points) to 45 s (36 atoms, 256 k-points) on 16 vCPUs (AMD EPYC), summing to 4.0 min.", "r²SCAN relaxation, 3 runs (spin-polarised): from 18 s (18 atoms, 196 k-points, 6 steps) to 32 s (36 atoms, 100 k-points, 5 steps) on 16 vCPUs (AMD EPYC), summing to 74 s.", "r²SCAN single point with band energies, 2 runs (36 atoms, 256 k-points, spin-polarised): 31 s (bands at 15 k-points) and 59 s (bands at 123 k-points) on 16 vCPUs (AMD EPYC).", "Together these used 2.0 vCPU-hours."]}}